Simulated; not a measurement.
{"formula": "ZnMoTeO6", "space_group": "P2_12_12", "property": "point defect", "of": {"defect": "Te on Zn's site"}, "method": {"name": "HSE06 supercell at one k-point, with the atoms held where r²SCAN+rVV10 left them after a search in PBEsol, and corrected for its size", "program": "VASP 6.6.1, with our DFT code for the band gap and the permittivities, and pydefect 0.10.1 for the correction", "known_error": "This sort of defect wasn't checked systematically, but donors' levels deeper than 0.1 eV were 0.3 eV from measured ones on average, and anion vacancies' 0.5 eV."}, "notes": ["Charges from +4 to +2 were calculated, in a supercell of 72 atoms whose images lie 10.3 Å apart. There, at one mean-value k-point, away from Γ, VASP relaxed eleven defect structures with PBEsol, and then, with r²SCAN+rVV10, the best at each charge that the defect held. A relaxation stops, often at its first step in the second functional, once it is predicted to gain under 4 meV more in the first or 8 meV in the second, and that gain is counted. One that runs out of steps may have up to 50 meV left. The size correction (after Kumagai and Oba) uses a static permittivity of 7 to 23 by axis.", "Only the nearest neighbours are listed, so longer bonds may be left out.", "In such a compound of Mo, HSE06's gap may be too wide as well as too narrow, and the levels' depths err with it.", "The remaining notes are on the crystal's structure and ground state.", "In a wide-gap oxide of Ti, V, Nb, Ta, Mo or W, the gap in r²SCAN+rVV10 is typically 0 to 15% below the measured edge of absorption, by our tests."], "structure": {"cell": {"a": 5.019, "b": 5.241, "c": 8.812}, "sites": [["Zn", "2a", 0, 0, 0.0237], ["Mo", "2b", 0, 0.5, 0.6892], ["Te", "2b", 0, 0.5, 0.2478], ["O", "4c", 0.1523, 0.2845, 0.5721], ["O", "4c", 0.2238, 0.6745, 0.1072], ["O", "4c", 0.2367, 0.1772, 0.2068]], "relaxed_in": "r²SCAN+rVV10", "starting_structure": "a measured one from the Crystallography Open Database"}, "values": {"host_band_gap_eV": 4.13, "stable_charges": null, "transition_levels": [{"charges": "+4/+2", "above_valence_band_eV": null, "below_conduction_band_eV": null}, {"charges": "+2/+1", "above_valence_band_eV": null, "below_conduction_band_eV": null}, {"charges": "+1/0", "above_valence_band_eV": null, "below_conduction_band_eV": null}]}, "ground_state": {"method": "r²SCAN+rVV10", "program": "our DFT code", "energy_above_hull_meV_per_atom": 13, "magnetic_order": "none"}, "notes_on_the_results": {"notes": ["VASP then ran HSE06 on three of the defect's structures and on the perfect cell, with the atoms held. Those are the states that were stable in r²SCAN or might become so, and the hybrid hasn't tested any other charge. The valence-band top is the perfect cell's highest level, moved by r²SCAN's step from its k-point to the true top, and the gap of 4.1 eV is HSE06's by our DFT code. These values leave out spin–orbit coupling, which narrows the ground state's gap by 0.03 eV.", "The study in r²SCAN has these doubts. At a charge of +4, but for the move of the valence-band top to HSE06's, holes are bound hardly more deeply than in the perfect crystal, if at all, and may lie on the host. So that charge isn't counted. Whether a charge more positive than +2 is stable isn't known, since that turns on an energy that this method can't give. Whether a charge more negative than +2 is stable isn't known, since that turns on an energy that this method can't give. The hybrid ran only on its structures, so a level beside a charge of +4, +1 and 0 isn't settled here either.", "As the Fermi level rises through the gap, the defect's charge seems to go from +4 to +2, then +1, then 0. (+4/+2) isn't settled, and came out 1.11 eV above the valence-band top and 3.02 eV below the conduction-band bottom. It takes more than one electron at once (negative U), and there the charge +3 lies 0.36 eV higher. (+2/+1) isn't settled: at a charge of +1, its electron might trap itself in so polar a crystal, and no distortion that would trap it was calculated. (+1/0) isn't settled: at a charge of +1, its electron might trap itself in so polar a crystal, and no distortion that would trap it was calculated. It isn't known whether the defect can turn negative.", "Counting from the valence-band top, the study from r²SCAN+rVV10's energies, in the same gap, has (+4/+2) at 1.14 eV; (+2/+1) not settled; (+1/0) not settled. Not all of that study's levels are settled.", "At a charge of +4, it has 6 O at 1.93 to 1.99 Å, where Zn had 6 O at 2.02 to 2.21 Å. At a charge of +2, it has 6 O at 2.16 to 2.23 Å, where Zn had 6 O at 2.02 to 2.21 Å."]}, "run_times": {"this_property": ["Our DFT code, r²SCAN single point, 2 runs (18 atoms): 11 s (48 k-points) and 30 s (150 k-points) on 4 vCPUs (Intel Xeon 6975P-C).", "Our DFT code, r²SCAN single point with band energies (18 atoms, 48 k-points, bands at 71 k-points): 10 s on 16 vCPUs (AMD EPYC).", "Our DFT code, r²SCAN single point with band energies, 3 runs (18 atoms): from 12 s (48 k-points, bands at 17 k-points) to 40 s (48 k-points, bands at 46 k-points) on 4 vCPUs (Intel Xeon), summing to 71 s.", "Our DFT code, HSE06 single point with band energies (18 atoms, 24 k-points, bands at 7 k-points): 1.7 min on 16 vCPUs (AMD EPYC).", "Our DFT code, r²SCAN DFPT Γ-point phonons, permittivity and Born charges with their ground state (18 atoms, 48 k-points, further k-points of its own for the field's response): 4.5 min on 4 vCPUs (Intel Xeon Platinum 8488C).", "pydefect, finite-size charge corrections, 17 runs: 2 to 3 s each on 4 vCPUs, summing to 36 s.", "Its runs, timed or not, include those on the perfect crystal, and the semilocal search for the defect's structures."]}}